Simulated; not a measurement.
{"material": "amorphous SiO₂/largely crystalline HfO₂ with an oxide layer of 50% Ge and 50% Ho", "family": "dipole layers between amorphous silica and largely crystalline hafnia", "design": {"dopant": "Ho", "codopant": "Ge", "share": 50}, "added_cations_1e14_per_cm2": {"Ge": 3.63, "Ho": 3.63}, "method": "Learned potentials made this structure. NEP89 quenched the two films, and PET-MAD relaxed them, and then, with every mass set to 25 u, melted the middle of the stack at 5000 K, held it at 3200 K for 4.5 ps, cooled it to 1400 K in 9 ps and then to 100 K, and relaxed it. r²SCAN in our DFT code at 500 eV (PAW, Γ point, dipole correction) then relaxed it for up to 12 steps, towards 0.12 eV/Å. Atoms tagged 0 stayed where the potentials put them, and those tagged 2 moved as one body. The undoped stacks' and crystalline oxides' values were calculated beforehand in our DFT code, with the same PAW files. A threshold shift is the vacuum step of a blank, which is the same stack with a layer of HfO₂, less this stack's. The learned potential is poor for open 4f shells, so it melted Y in place of Ho, and only the DFT relaxation tells the two apart. There Ho is trivalent, with its 4f electrons held in the core, so their levels are left out of the gap.", "check_against_measurements": "This method missed its check: for six elements, differences between mean shifts were 0.32 V off, where 0.25 was allowed and predicting no change gives 0.44. That supports a large change's direction, and not its size. The other quantities are unchecked. No measured shift was compared for Ge. No measured shift was compared for Ho.", "limits": "There is no silicon channel, gate metal or fixed charge, and the layer was put at the interface by hand. The potentials have no explicit long-range electrostatics. PET-MAD's energies favour large dipoles more than r²SCAN's do, so it probably exaggerates differences between layers. The slab's free faces can set its gap. The melt's height is fixed by an assumed volume for each oxide, which the added thickness mostly repeats.", "note": "This is one small glass. Its step scatters from glass to glass by 0.6 to 1.2 V, depending on the layer, so only the mean of many is a prediction. A state's shares are as our DFT code divides it among the atoms, and another division would give other shares.", "caution": "Some of these results are doubtful; see the notes after them.", "zero_of_the_shifts": "The blank only adds HfO₂ to HfO₂, which should shift nothing, yet its vacuum step lies 0.26 ± 0.05 V from that of the stack with no layer, for an unknown cause. So the zero of these shifts is unsure by about that much, and those from the blank were mostly more negative than the measured ones. This layer's mean shift is negative from the blank and positive from the stack with no layer, so the calculation doesn't show which way it moves a threshold.", "threshold_shift_of_all_cells_V": {"mean": -0.225, "standard_error": 0.069, "cells": 126, "mean_from_the_stack_with_no_layer": 0.033}, "r2SCAN": {"vacuum_step_hafnia_less_silica_eV": -2.251, "slab_gap_eV": 3.63, "highest_filled_state_shares": {"O": 0.95, "Si": 0.01, "Hf": 0.01, "Ho": 0.01, "Ge": 0.02}, "lowest_empty_state_shares": {"O": 0.39, "Si": 0.0, "Hf": 0.61, "Ho": 0.0, "Ge": 0.0}, "threshold_shift_V": 0.393, "largest_force_left_eV_per_angstrom": 0.042, "dopants": {"Ge": {"effective_coordination_number": 3.94, "oxygen_bond_angstrom": 1.743, "share_of_its_oxygens_on_Si": 0.36, "share_of_its_oxygens_on_Hf": 0.29}, "Ho": {"effective_coordination_number": 4.76, "oxygen_bond_angstrom": 2.182, "share_of_its_oxygens_on_Si": 0.37, "share_of_its_oxygens_on_Hf": 0.58}}, "Si_O_Si_bridges": 42, "oxygens_on_one_Si": 12, "O_O_bonds": 0}, "structure_from_the_learned_potentials": {"cell_angstrom": [10.5, 10.5, 29.0], "elements": "O O Si O Si O O O O O Si Si O O O O O O O Si O O Si O O O O O Si O O O O Si O Si O Si O O Si O O O Si O O O Si O Si Si Si Si Si O O O O O O O O O Si Si Si Si O Si O Si Hf O O O Hf Hf O O O O O O Hf Hf O O O O O O O O O O O O O O O Hf Hf O O Hf Hf O O Hf Hf O O O Hf O O Hf Hf Hf O Hf O O O O O Hf O O Hf Hf O Hf O O O O Hf Hf O O Hf Hf O Ho O Ho O Ge Ho O O Ho O O O O O Ge O O Ge Ge O O", "tags": "0001001101111000001110110011010100000101011001001011111111001111100000001122122121212221211112212222221121111222212211221121211222112111121211121111111111111111111111", "positions_angstrom": [[3.497, 2.172, 6.178], [4.709, 10.22, 8.505], [0.591, 2.062, 8.54], [7.484, 2.603, 9.064], [2.102, 1.363, 6.188], [1.678, 7.81, 5.08], [0.946, 2.119, 10.085], [3.57, 1.869, 10.256], [9.574, 1.588, 8.196], [8.375, 0.62, 10.506], [6.88, 3.954, 9.609], [0.422, 5.715, 11.555], [5.515, 3.709, 10.457], [1.025, 2.388, 5.523], [9.637, 4.157, 6.271], [4.038, 8.484, 5.732], [7.383, 0.137, 8.147], [5.687, 0.768, 6.338], [4.583, 6.424, 10.655], [4.235, 3.214, 9.584], [0.023, 5.907, 9.975], [10.448, 8.305, 8.813], [4.291, 0.364, 10.042], [7.913, 4.69, 10.582], [1.365, 6.654, 7.461], [8.922, 6.267, 7.892], [8.367, 7.277, 10.3], [2.321, 7.324, 9.622], [2.509, 8.99, 5.838], [10.05, 10.036, 12.114], [2.26, 10.498, 5.313], [3.379, 9.864, 11.037], [4.19, 7.248, 8.109], [8.236, 1.189, 9.015], [9.948, 6.637, 5.545], [6.011, 10.142, 7.479], [7.526, 5.428, 5.851], [3.623, 6.351, 9.364], [5.747, 3.474, 6.253], [2.804, 2.368, 18.059], [4.978, 2.168, 6.793], [9.404, 5.994, 12.314], [1.0, 4.235, 11.735], [4.911, 2.234, 8.436], [9.001, 5.64, 6.4], [6.822, 6.332, 12.373], [5.216, 6.1, 6.213], [1.629, 1.094, 7.737], [0.819, 2.604, 11.639], [0.963, 3.523, 7.9], [7.507, 8.093, 15.759], [9.556, 6.962, 9.201], [4.58, 9.852, 12.206], [4.73, 9.791, 15.287], [8.056, 6.067, 11.388], [3.499, 4.66, 9.143], [1.237, 6.892, 12.236], [8.736, 8.542, 14.758], [6.573, 4.87, 8.306], [2.074, 9.091, 7.391], [5.113, 8.374, 12.546], [5.524, 0.267, 11.186], [9.76, 2.277, 11.94], [4.371, 10.376, 13.761], [9.081, 0.799, 11.97], [6.244, 4.941, 6.699], [4.938, 7.596, 6.741], [1.471, 7.997, 8.386], [6.199, 8.6, 7.013], [1.042, 6.544, 5.862], [1.518, 5.007, 5.578], [0.704, 3.779, 6.298], [9.743, 9.205, 19.886], [8.533, 0.785, 16.138], [6.305, 6.535, 22.104], [9.805, 4.012, 21.915], [6.357, 3.723, 19.747], [8.054, 5.42, 22.397], [8.05, 9.299, 23.85], [8.185, 7.996, 19.92], [6.304, 4.01, 21.913], [3.076, 7.531, 18.767], [2.804, 6.534, 22.106], [9.923, 5.439, 18.28], [4.554, 5.42, 22.396], [1.053, 0.172, 22.382], [8.057, 6.86, 23.917], [8.096, 0.034, 20.223], [9.803, 1.291, 22.096], [5.83, 7.645, 18.73], [0.82, 7.939, 19.86], [6.139, 8.948, 15.423], [6.301, 5.06, 18.204], [4.552, 9.3, 23.854], [4.554, 6.859, 23.92], [9.819, 10.361, 18.244], [6.301, 9.263, 21.901], [4.552, 4.046, 23.866], [9.804, 6.537, 22.095], [4.552, 1.604, 23.911], [9.804, 9.266, 21.899], [6.305, 8.009, 23.487], [4.505, 6.174, 18.337], [6.356, 0.063, 18.335], [2.804, 9.26, 21.9], [9.804, 3.873, 19.712], [1.064, 1.261, 18.37], [4.588, 0.577, 16.256], [1.064, 2.704, 19.941], [1.053, 5.42, 22.395], [9.804, 8.008, 23.482], [1.055, 4.046, 23.867], [1.053, 1.603, 23.913], [4.639, 2.543, 19.797], [2.804, 8.009, 23.488], [2.803, 1.287, 22.095], [9.831, 2.483, 18.135], [4.498, 1.068, 18.228], [9.804, 2.753, 23.495], [6.303, 2.752, 23.493], [3.059, 3.721, 15.014], [9.915, 9.717, 16.243], [8.052, 4.046, 23.869], [8.049, 2.632, 19.868], [2.802, 4.01, 21.912], [4.539, 10.117, 20.173], [1.081, 5.209, 20.274], [4.552, 0.171, 22.381], [1.049, 6.859, 23.917], [6.303, 1.287, 22.099], [8.053, 1.331, 18.251], [2.83, 3.677, 19.728], [8.053, 1.604, 23.915], [2.643, 9.162, 19.816], [1.032, 10.49, 20.22], [8.042, 5.122, 20.231], [0.868, 9.067, 14.721], [1.052, 9.298, 23.853], [1.188, 6.405, 18.596], [8.053, 0.174, 22.382], [0.929, 0.624, 16.418], [3.584, 8.681, 15.728], [6.449, 9.212, 19.784], [2.804, 2.753, 23.491], [1.817, 1.905, 12.652], [7.944, 6.543, 18.352], [2.679, 5.065, 18.237], [10.216, 8.218, 13.043], [10.262, 2.49, 14.705], [5.11, 6.68, 12.279], [6.368, 4.375, 16.089], [4.526, 5.689, 16.318], [0.837, 8.036, 17.102], [1.792, 1.984, 14.749], [8.143, 0.89, 13.32], [2.001, 6.42, 15.228], [4.539, 5.153, 20.16], [4.377, 5.76, 13.542], [6.448, 2.572, 17.79], [3.392, 5.382, 14.971], [8.294, 8.543, 17.161], [7.296, 6.493, 16.025], [8.642, 1.926, 14.682], [1.95, 8.106, 15.708], [7.478, 3.17, 14.879], [2.788, 10.396, 18.313]]}, "structure_after_r2SCAN": {"cell_angstrom": [10.5, 10.5, 29.0], "elements": "O O Si O Si O O O O O Si Si O O O O O O O Si O O Si O O O O O Si O O O O Si O Si O Si O O Si O O O Si O O O Si O Si Si Si Si Si O O O O O O O O O Si Si Si Si O Si O Si Hf O O O Hf Hf O O O O O O Hf Hf O O O O O O O O O O O O O O O Hf Hf O O Hf Hf O O Hf Hf O O O Hf O O Hf Hf Hf O Hf O O O O O Hf O O Hf Hf O Hf O O O O Hf Hf O O Hf Hf O Ho O Ho O Ge Ho O O Ho O O O O O Ge O O Ge Ge O O", "tags": "0001001101111000001110110011010100000101011001001011111111001111100000001122122121212221211112212222221121111222212211221121211222112111121211121111111111111111111111", "positions_angstrom": [[3.497, 2.172, 6.178], [4.709, 10.22, 8.505], [0.591, 2.062, 8.54], [7.505, 2.614, 9.119], [2.102, 1.363, 6.188], [1.678, 7.81, 5.08], [0.958, 2.126, 10.072], [3.545, 1.913, 10.239], [9.574, 1.588, 8.196], [8.353, 0.576, 10.485], [6.885, 3.975, 9.624], [0.407, 5.757, 11.552], [5.511, 3.726, 10.451], [1.025, 2.388, 5.523], [9.637, 4.157, 6.271], [4.038, 8.484, 5.732], [7.383, 0.137, 8.147], [5.687, 0.768, 6.338], [4.646, 6.47, 10.59], [4.234, 3.239, 9.577], [-0.002, 5.92, 9.977], [10.448, 8.305, 8.813], [4.278, 0.422, 9.983], [7.885, 4.746, 10.608], [1.365, 6.654, 7.461], [8.922, 6.267, 7.892], [8.361, 7.324, 10.278], [2.322, 7.328, 9.624], [2.509, 8.99, 5.838], [10.084, 10.142, 12.078], [2.26, 10.498, 5.313], [3.367, 9.927, 10.979], [4.19, 7.248, 8.109], [8.236, 1.189, 9.015], [9.948, 6.637, 5.545], [6.011, 10.142, 7.479], [7.526, 5.428, 5.851], [3.622, 6.362, 9.351], [5.747, 3.474, 6.253], [2.814, 2.659, 17.87], [4.978, 2.168, 6.793], [9.4, 6.067, 12.314], [0.977, 4.274, 11.726], [4.911, 2.234, 8.436], [9.001, 5.64, 6.4], [6.83, 6.469, 12.36], [5.216, 6.1, 6.213], [1.629, 1.094, 7.737], [0.781, 2.65, 11.594], [0.963, 3.523, 7.9], [7.536, 8.371, 15.581], [9.548, 6.975, 9.19], [4.574, 9.944, 12.123], [4.766, 10.063, 15.145], [8.055, 6.136, 11.381], [3.49, 4.677, 9.149], [1.247, 6.929, 12.212], [8.768, 8.776, 14.58], [6.573, 4.87, 8.306], [2.074, 9.091, 7.391], [5.031, 8.459, 12.549], [5.534, 0.316, 11.094], [9.704, 2.35, 11.829], [4.4, 10.579, 13.625], [9.065, 0.857, 11.913], [6.244, 4.941, 6.699], [4.938, 7.596, 6.741], [1.471, 7.997, 8.386], [6.199, 8.6, 7.013], [1.042, 6.544, 5.862], [1.518, 5.007, 5.578], [0.704, 3.779, 6.298], [9.77, 9.48, 19.655], [8.529, 1.071, 15.985], [6.335, 6.861, 21.865], [9.835, 4.338, 21.675], [6.38, 4.031, 19.512], [8.084, 5.745, 22.157], [8.08, 9.624, 23.611], [8.209, 8.291, 19.704], [6.335, 4.336, 21.673], [3.105, 7.832, 18.534], [2.834, 6.86, 21.866], [9.936, 5.758, 18.061], [4.584, 5.746, 22.157], [1.083, 0.498, 22.143], [8.088, 7.186, 23.677], [8.133, 0.339, 19.992], [9.834, 1.617, 21.857], [5.862, 7.934, 18.528], [0.856, 8.236, 19.646], [6.18, 9.235, 15.277], [6.333, 5.366, 17.969], [4.582, 9.625, 23.615], [4.584, 7.185, 23.68], [9.84, 10.655, 18.035], [6.331, 9.589, 21.661], [4.582, 4.372, 23.626], [9.834, 6.863, 21.855], [4.582, 1.93, 23.672], [9.834, 9.592, 21.659], [6.335, 8.335, 23.248], [4.532, 6.476, 18.12], [6.386, 0.364, 18.122], [2.834, 9.586, 21.661], [9.822, 4.189, 19.481], [1.074, 1.561, 18.189], [4.63, 0.866, 16.084], [1.079, 3.016, 19.739], [1.083, 5.746, 22.156], [9.834, 8.333, 23.242], [1.085, 4.372, 23.628], [1.084, 1.929, 23.674], [4.662, 2.859, 19.591], [2.834, 8.335, 23.248], [2.833, 1.612, 21.856], [9.858, 2.788, 17.934], [4.52, 1.366, 18.039], [9.834, 3.079, 23.255], [6.334, 3.078, 23.253], [2.879, 4.0, 14.934], [9.926, 10.002, 16.048], [8.083, 4.371, 23.629], [8.074, 2.948, 19.661], [2.832, 4.336, 21.672], [4.564, 10.43, 19.93], [1.11, 5.522, 20.04], [4.582, 0.496, 22.141], [1.079, 7.184, 23.677], [6.334, 1.613, 21.859], [8.068, 1.631, 18.049], [2.847, 3.986, 19.502], [8.084, 1.93, 23.676], [2.663, 9.462, 19.576], [1.056, 10.797, 19.993], [8.062, 5.443, 19.997], [0.906, 9.328, 14.543], [1.082, 9.624, 23.614], [1.21, 6.706, 18.359], [8.084, 0.499, 22.142], [0.931, 0.899, 16.237], [3.632, 8.955, 15.63], [6.483, 9.511, 19.553], [2.834, 3.078, 23.251], [1.762, 1.932, 12.606], [7.958, 6.834, 18.148], [2.699, 5.365, 18.014], [10.272, 8.325, 12.964], [10.187, 2.785, 14.532], [5.118, 6.784, 12.207], [6.401, 4.722, 15.852], [4.537, 5.93, 16.125], [0.843, 8.376, 16.944], [1.701, 2.266, 14.644], [8.12, 1.006, 13.248], [2.01, 6.728, 15.156], [4.57, 5.469, 19.933], [4.388, 5.809, 13.436], [6.468, 2.881, 17.597], [3.336, 5.619, 14.845], [8.317, 8.82, 16.983], [7.314, 6.773, 15.836], [8.584, 2.175, 14.503], [1.989, 8.432, 15.574], [7.398, 3.397, 14.663], [2.803, 10.687, 18.082]]}, "notes_on_the_results": {"known_limit": "Where our DFT code holds a lanthanide's 4f shell in the core, it uses pslibrary's PAW files with an added f projector. That projector was set by agreement with VASP, so a repeat in VASP isn't wholly independent. "}, "run_times": ["melt and quench of 2 cells with the learned potential PET-MAD, 64 runs (166 atoms): 2,345 to 5,804 s each on 4 vCPUs (AMD EPYC, Intel Xeon).", "r²SCAN relaxation in our DFT code, 127 runs (166 atoms): 104 to 1,293 s each on 16 vCPUs (AMD EPYC, Intel Xeon).", "HSE06 single point in our DFT code, 4 runs (166 atoms): 643 to 992 s each on 16 vCPUs (AMD EPYC)."]}